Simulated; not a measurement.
{"formula": "Fe5Ti3O12", "space_group": "P1", "property": "Bader charges", "method": {"name": "r²SCAN+U (U = 2.5 eV on Fe and 1.4 eV on Ti), with Bader's analysis of the density", "program": "our DFT code", "known_error": "In our tests on over 100 crystals, our DFT code's and VASP's mean charges of an element differed by 0.01 e in the median, and by about 0.3 e at most, in perchlorates, where our DFT code's match a calculation with all the electrons."}, "notes": ["Sites are numbered by element in the order of the structure's list, and are given only where an element's atoms differ by 0.05 e or more.", "A Bader charge is not an oxidation state: in a salt it's usually smaller, and in an alloy it also counts how the atoms share the space.", "Our own script averages the atoms' charges, and gives any maximum of the density on a bond between two like atoms of a non-metal or metalloid to those atoms.", "The remaining notes are on the crystal's structure and ground state.", "In our tests on oxides, the gap in r²SCAN with a U missed measured ones by 0.5 eV on average, and was about as often too wide as too narrow.", "r²SCAN+U can choose the wrong magnetic order, or give one to a crystal that really has none."], "structure": {"cell": {"a": 5.121, "b": 5.524, "c": 7.417, "alpha": 95.29, "beta": 90.18, "gamma": 89.54}, "sites": [["Fe", "1a", 0, 0, 0], ["Fe", "1a", 0.0013, 0.4244, 0.7967], ["Fe", "1a", 0.4942, 0.9341, 0.793], ["Fe", "1a", 0.5083, 0.9346, 0.2874], ["Fe", "1a", 1.0075, 0.428, 0.2918], ["Ti", "1a", 0.0013, 1, 0.4963], ["Ti", "1a", 0.4987, 0.5107, 0.0043], ["Ti", "1a", 0.5003, 0.5025, 0.5018], ["O", "1a", 0.1258, 0.0639, 0.2487], ["O", "1a", 0.1806, 0.3655, 0.5583], ["O", "1a", 0.1874, 0.7097, 0.906], ["O", "1a", 0.3008, 0.239, 0.914], ["O", "1a", 0.3324, 0.8609, 0.5444], ["O", "1a", 0.3805, 0.552, 0.2417], ["O", "1a", 0.6492, 0.5511, 0.7371], ["O", "1a", 0.6566, 0.8599, 0.0412], ["O", "1a", 0.6926, 0.2327, 0.4205], ["O", "1a", 0.8181, 0.7237, 0.4173], ["O", "1a", 0.8234, 0.365, 0.0385], ["O", "1a", 0.8761, 0.0647, 0.7359]], "relaxed_in": "r²SCAN+U (U = 2.5 eV on Fe and 1.4 eV on Ti)", "starting_structure": "a calculated one from the Materials Project"}, "values": {"mean_charges_e": {"Fe": 1.66, "Ti": 2.36, "O": -1.28}, "charges_of_unlike_sites_e": {"Fe1": 1.91, "Fe2": 1.91, "Fe3": 1.51, "Fe4": 1.49, "Fe5": 1.5, "O1": -1.31, "O2": -1.27, "O3": -1.29, "O4": -1.27, "O5": -1.31, "O6": -1.28, "O7": -1.28, "O8": -1.32, "O9": -1.26, "O10": -1.28, "O11": -1.26, "O12": -1.27}, "mean_basin_volumes_Å3": {"Fe": 8.7, "Ti": 7.0, "O": 12.0}}, "ground_state": {"method": "r²SCAN+U", "program": "our DFT code", "energy_above_hull_meV_per_atom": 28, "magnetic_order": "ferrimagnetic"}, "run_times": {"this_property": ["Our DFT code, r²SCAN+U single point with Bader charges (20 atoms, 192 k-points, spin-polarised): 2.1 min on 16 vCPUs (AMD EPYC)."]}}